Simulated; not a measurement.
{"formula": "ZrCu2Zn20", "space_group": "Fd-3m", "property": "Bader charges", "method": {"name": "r²SCAN, with Bader's analysis of the density", "program": "our DFT code", "known_error": "In our tests on over 100 crystals, our DFT code's and VASP's mean charges of an element differed by 0.01 e in the median, and by about 0.3 e at most, in perchlorates, where our DFT code's match a calculation with all the electrons."}, "notes": ["A Bader charge is not an oxidation state: in a salt it's usually smaller, and in an alloy it also counts how the atoms share the space.", "Our own script averages the atoms' charges, and gives any maximum of the density on a bond between two like atoms of a non-metal or metalloid to those atoms.", "Electrons between the atoms, as in an electride, count as an atom's unless the density has a maximum there."], "values": {"mean_charges_e": {"Zr": 1.38, "Cu": -0.32, "Zn": -0.04}, "mean_basin_volumes_Å3": {"Zr": 15.2, "Cu": 12.6, "Zn": 14.4}}, "structure": {"origin_choice": 2, "cell": {"a": 13.791}, "sites": [["Zr", "8a", 0.125, 0.125, 0.125], ["Cu", "16d", 0.5, 0.5, 0.5], ["Zn", "16c", 0, 0, 0], ["Zn", "48f", 0.4874, 0.125, 0.125], ["Zn", "96g", 0.0607, 0.0607, 0.3216]], "relaxed_in": "r²SCAN", "starting_structure": "a calculated one from the Materials Project"}, "ground_state": {"method": "r²SCAN", "program": "our DFT code", "energy_above_hull_meV_per_atom": 0, "magnetic_order": "none"}, "run_times": {"this_property": ["Our DFT code, r²SCAN single point with Bader charges (46 atoms, 5×5×5 k-mesh): 41 s on 16 vCPUs (AMD EPYC)."]}}